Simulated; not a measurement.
{"formula": "Sr2GdIrO6", "space_group": "P2_1/c", "property": "magnetic ground state among collinear orders", "method": {"name": "r²SCAN", "program": "dft", "known_error": "On compounds whose moments are Gd's in our tests, it told rightly whether a magnet has a net moment or is an antiferromagnet in 74 of 88, and gave a net moment to 14 of the 68 antiferromagnets. Its competing phases and elements may have used any of our builds. Put on one zero, their energies agreed within 0.13 meV per atom in nine of ten, but about one magnetic run in fifty ended in another state."}, "notes": ["The moments are spins alone, and a site's is that within a sphere whose radius is about 0.4 of its atom's shortest bond. That holds only a third to three quarters of a 4d or 5d ion's spin.", "A label such as O1 counts that element's sites, in the structure's order.", "The values with spin–orbit coupling rest on a further run, with no atom moved and the spins started along c. All the others leave it out.", "The polarisation is averaged over about 0.1 eV.", "Without a U, r²SCAN can turn an insulating oxide or halide with moments into a metal.", "The magnetic orders were compared without spin–orbit coupling, which is strong on Ir, and can change which is lowest.", "r²SCAN can give a metal moments that are too large, or that the real one lacks, and can choose the wrong order."], "caution": "Some of these results are doubtful; see the notes after them.", "structure": {"cell": {"a": 5.803, "b": 5.85, "c": 10.025, "beta": 124.82}, "sites": [["Sr", "4e", 0.2601, 0.0374, 0.7515], ["Gd", "2a", 0, 0, 0], ["Ir", "2d", 0.5, 0, 0.5], ["O", "4e", 0.193, 0.0176, 0.2677], ["O", "4e", 0.2686, 0.6962, 0.0381], ["O", "4e", 0.3471, 0.2284, 0.0407]], "relaxed_in": "r²SCAN", "starting_structure": "a guess, made by putting other elements into another crystal's structure, and relaxing or resizing it with learned potentials"}, "values": {"magnetic_order": "ferrimagnetic", "kind_of_order_is_decided_in_this_method": true, "net_moment_μB_per_formula_unit": 5.0, "magnetisation_T": 0.42, "site_moments_μB": {"Gd": 6.81, "Ir": -0.85, "O1": -0.12, "O2": -0.13, "O3": -0.11}, "spin_polarisation_at_fermi_level_percent": 100, "whole_band_gap_of_the_insulating_spin_eV": 3.45, "with_spin_orbit": {"sizes_of_spin_moments_μB": {"Gd": 6.78, "Ir": 0.75}, "net_spin_moment_μB_per_formula_unit": 5.2}, "without_it_on_the_same_k_points": {"sizes_of_spin_moments_μB": {"Gd": 6.81, "Ir": 0.85}, "net_spin_moment_μB_per_formula_unit": 5.0}, "list_of_orders": [{"order": "the ground state's order (spins opposed in none of the Ir–Ir pairs at 5.80 Å, none of the Gd–Gd pairs at 5.80 Å and all of the Gd–Ir pairs at 4.12 Å)", "energy_meV_per_magnetic_atom": -39}, {"order": "spins opposed in none of the Ir–Ir pairs at 5.80 Å, 2/3 of the Gd–Gd pairs at 5.80 Å and half of the Gd–Ir pairs at 4.12 Å", "energy_meV_per_magnetic_atom": -20}, {"order": "spins opposed in 1/3 of the Ir–Ir pairs at 5.80 Å, 1/3 of the Gd–Gd pairs at 5.80 Å and 5/6 of the Gd–Ir pairs at 4.12 Å", "energy_meV_per_magnetic_atom": -19.4}, {"order": "spins opposed in all of the Ir–Ir pairs at 5.80 Å, all of the Gd–Gd pairs at 5.80 Å and half of the Gd–Ir pairs at 4.12 Å", "energy_meV_per_magnetic_atom": -4.9}, {"order": "parallel spins", "energy_meV_per_magnetic_atom": 0}]}, "ground_state": {"method": "r²SCAN", "program": "dft", "energy_above_hull_meV_per_atom": 0}, "notes_on_the_results": {"notes": ["By their coarse meshes of k-points, the list's energies can be several meV off.", "Spins are opposed in all of the Gd–Ir pairs at 4.12 Å and in none of the Gd–Gd pairs at 5.80 Å.", "This is the lowest state found from 20 collinear starts. The list's distances and energies, per Gd or Ir atom, are from rougher runs with fewer k-points, on the structure relaxed from parallel spins. With the two compared states relaxed and with the full k-points, this state lies 39 meV per Gd or Ir atom below parallel spins. The list leaves out further states, from −12.4 up.", "It is a half-metal, with its gap in the minority spin.", "Spin–orbit coupling takes the ground state's density of states at the Fermi level from 0.31 to 0.23 per eV per atom.", "By the formula's charges, its Ir has four 5d electrons, and in an octahedron spin–orbit coupling usually leaves such an ion with no moment (J = 0). So the real crystal may well have no moments on Ir, and no order of them. In our tests K₂OsBr₆ and Ba₂YIrO₆ kept their moments even with the coupling, though both are really non-magnetic (Warzanowski et al., doi:10.1103/PhysRevB.108.125120, 2023; and Hammerath et al., arXiv:1707.06027, 2017)."]}}